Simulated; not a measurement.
{"formula": "NdGaO3", "space_group": "Pnma", "property": "sound speeds, the Debye temperature, and rough estimates of the thermal conductivity", "method": {"name": "Christoffel's equation for sound, starting from the crystal as relaxed in MS2", "program": "VASP 6.6.1", "run_in": "MS2", "by_quantity": ["Debye temperature, longitudinal speed of sound, transverse speed of sound: MS2, from the elastic constants"], "in_general": "The elastic constants, from strained cells in the ground state's own method, give the speeds and the Debye temperature. Cahill's model gives the conductivity of a glass, and Slack's formula a rough one for the crystal, with no scattering calculated and the anharmonicity guessed from Poisson's ratio. In our test on 51 measured crystals, with r²SCAN's elastic constants, Slack's was typically off by a factor of 2.6, either way. The ground state's own program gives the stresses. Our own scripts fit the elastic constants to them, and apply the published formulas.", "caveats": ["Our PAW files hold the 4f electrons of Nd in the core, as those of a trivalent ion, so its 4f moments and levels are left out unless a method treats that shell by name."]}, "values": {"longitudinal_sound_speed_of_a_polycrystal_in_km/s": 6.24, "shear_sound_speed_of_a_polycrystal_in_km/s": 3.34, "Debye_mean_of_the_sound_speeds_in_km/s": 3.72, "highest_sound_speed_in_any_direction_in_km/s": 6.52, "lowest_sound_speed_in_any_direction_in_km/s": 3.01, "acoustic_impedance_of_a_polycrystal_in_MRayl": 47.1, "Debye_temperature_from_the_elastic_constants_in_K": 490, "least_lattice_thermal_conductivity_at_300_K_by_Cahill's_model_in_W/(m_K)": 1.18, "lattice_thermal_conductivity_at_300_K_by_Slack's_formula_in_W/(m_K)": 6.2}, "structure": {"cell": {"a": 5.516, "b": 7.723, "c": 5.413}, "sites": [["Nd", "4c", 0.0473, 0.25, 0.4878], ["Ga", "4a", 0, 0, 0], ["O", "4c", 0.4801, 0.25, 0.5851], ["O", "8d", 0.2092, 0.5458, 0.7105]], "relaxed_in": "MS2", "starting_structure": "a measured one from the Crystallography Open Database"}, "notes_on_the_results": {"notes": ["Sound, from the elastic constants by VASP's MS2: in a polycrystal 6.24 km/s lengthwise and 3.34 in shear, from a bulk modulus of 181 GPa, a shear modulus of 84.0 GPa and a density of 7.55 g/cm³. Its acoustic impedance is 47.1 MRayl.", "The three waves' speeds in km/s are 5.72, 3.83 and 3.17 along a; 6.06, 3.83 and 3.59 along b; 6.44, 3.59 and 3.17 along c. Over all directions they range from 3.01 to 6.52.", "Debye temperature: 490 K, from a mean speed of 3.72 km/s, which is over the single crystal's directions and weights the slowest waves most.", "Cahill's model gives 1.18 W/(m K) at 300 K for the conductivity that its lattice would have as a glass, which is roughly the least that it could have.", "Slack's formula gives 6.2 W/(m K) at 300 K, for 20 atoms in the primitive cell and a Grüneisen parameter of 1.77, which is only guessed from Poisson's ratio, 0.30. No scattering of phonons was calculated."]}, "run_times": {"this_calculation": ["The learned potential PET-OMat, finite-difference Hessian to precondition DFT's relaxation, 7 runs (20 atoms): 12 to 14 s each on 4 vCPUs (AMD EPYC), summing to 92 s.", "VASP, MS2 relaxation in a fixed cell for the elastic constants, 7 runs (20 atoms, 90 k-points): from 5.3 min (2 steps) to 14 min (3 steps) on 16 vCPUs, summing to 73 min.", "Together these used 20 vCPU-hours."]}}